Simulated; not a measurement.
{"formula": "ZrSnS3", "space_group": "Pnma", "property": "the optical frequencies, with the atoms that move in each", "method": {"name": "lattice dynamics at Γ, starting from the crystal as relaxed in revPBE+D3", "program": "our DFT code", "run_in": "revPBE+D3", "as_run": ["Our DFT code calculated the vibrations at Γ by perturbation theory in revPBE+D3, for the relaxed crystal."], "in_general": "The harmonic frequencies at the zone centre of the primitive cell are calculated in the ground state's own method and magnetic order, for a metal or an insulator. They leave out the longitudinal shift, anharmonicity and the rest of the zone, so they can't show that a crystal is stable. Against 15 or more crystals' measurements, r²SCAN's and HSE06's highest frequency was typically 2 or 3% off, more if soft. Our DFT code gives the force constants, or VASP the forces on displaced atoms, from which our own scripts take them. The scripts impose the crystal's symmetry and the acoustic sum rule, and find the modes."}, "notes": ["Our DFT code calculated the vibrations at Γ by perturbation theory in revPBE+D3, for the relaxed crystal."], "values": {"lowest_optical_vibration_at_Γ_in_cm⁻¹": 36, "highest_vibration_at_Γ_without_the_longitudinal_shift_in_cm⁻¹": 343}, "structure": {"cell": {"a": 8.974, "b": 3.689, "c": 13.489}, "sites": [["Zr", "4c", 0.1663, 0.25, 0.0483], ["Sn", "4c", 0.0262, 0.25, 0.6726], ["S", "4c", 0.0115, 0.25, 0.8892], ["S", "4c", 0.1631, 0.25, 0.487], ["S", "4c", 0.2759, 0.25, 0.2203]], "relaxed_in": "revPBE+D3", "starting_structure": "a measured one from the Crystallography Open Database"}, "notes_on_the_results": {"notes": ["Optical vibrations at Γ in cm⁻¹, each with the element that has the largest share of its kinetic energy: 36 (45% Sn), 37 (42% Sn), 51 (88% Sn), 52 (85% Sn), 53 (80% Sn), 56 (87% Sn), 58 (69% Sn), 63 (76% Sn), 68 (44% Sn), 69 (49% Sn), 72 (46% Zr), 75 (51% Sn), 80 (56% Zr), 83 (81% Zr), 85 (83% Zr), 89 (59% Zr), 90 (81% Sn), 111 (47% Sn), 116 (46% Sn), 161 (56% Zr), 163 (64% Zr), 170 (88% S), 172 (83% S), 175 (65% S), 179 (69% S), 187 (91% S), 195 (89% S), 197 (83% S), 201 (86% S), 213 (92% S), 213 (91% S), 213 (92% S), 214 (91% S), 224 (78% S), 229 (80% S), 238 (87% S), 243 (99% S), 244 (99% S), 248 (83% S), 253 (100% S), 253 (99% S), 267 (85% S), 268 (85% S), 272 (90% S), 285 (80% S), 289 (72% S), 295 (97% S), 297 (79% S), 307 (57% S), 308 (82% S), 315 (74% S), 324 (99% S), 324 (97% S), 326 (95% S), 334 (98% S), 339 (75% S), 343 (68% S). In a polar crystal these are the transverse frequencies.", "Each element's frequency in cm⁻¹, if one of its atoms moved in every primitive cell, all in step, with the other atoms held, as a root mean square over sites and directions: Zr 171, Sn 101 and S 242. That leaves out the forces between an atom and its own copies, the nearest 3.7 Å away, so an atom that moved alone could be far faster. The root mean square of all the frequencies at Γ, with the three acoustic ones as zero, is 208 cm⁻¹."]}, "run_times": {"this_calculation": ["Our DFT code, revPBE+D3 DFPT Γ-point phonons with their ground state, 2 runs (20 atoms): 60 s (84 k-points) and 2.9 min (360 k-points) on 16 vCPUs (AMD EPYC)."]}}